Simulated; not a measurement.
{"material": "MoNi₃ on InAlP₂(001)", "family": "metallic compounds on III–V and II–VI semiconductors", "design": {"semiconductor": "InAlP2", "face": "(001)", "contact": "MoNi3"}, "name": "MoNi₃ on InAlP₂(001)", "semiconductor": "InAlP2", "semiconductor_face": "(001)", "contact": "MoNi3", "contact_structure": "relaxed from COD 1522820", "contact_space_group": "Pmmn", "spin": "none, so any magnetic order is left out", "terminating_element": null, "segregated_element": null, "method": "Periodic cells of alternating semiconductor and contact, each with two interfaces and its own orientation of the contact, which takes the strain. The learned potential PET-MAD chose each cell's endings and arrangement. Our DFT code then relaxed all but the semiconductor's middle in r²SCAN (PAW, 480 eV). A barrier joins r²SCAN's Fermi level to the bulk's HSE06 band edges through the electrostatic potential in that middle, with spin–orbit coupling in the valence edge. It and the interface energy are means of the cell's two interfaces. The interface energy is against the bulk semiconductor and the strained contact, whose strain energy is the learned potential's, at the chemical potentials given, which are in the middle of any range that is left free, and against the pure element for any added atoms. That with no reservoir has each cell at the potentials that favour it least, of those that the two crystals allow with the difference between the two mixed elements held as given. A relaxation has settled once its forces are under 0.12 eV/Å and the next step promises under 0.03 eV, or once they are under 0.35 eV/Å and two steps have gained under 0.03 eV.", "check_against_measurements": {"summary": "This method failed its comparison with measurements on such contacts. Against 47 published barriers of cleanly laid contacts on III–V crystals, nearly all pure metals and two on an antimony-covered face, it was 0.30 eV off (root mean square), and 0.19 eV too low on average. The difference between two contacts on one crystal was 0.22 eV off, which is worse than the 0.17 eV of predicting none, though the difference between two semiconductors under one metal did beat that. These compounds, the ordered alloys and interface energies are unchecked. So these values are this method's, and aren't known to be a real contact's.", "properties": {}}, "notes": ["every interface is clean and at 0 K; the search lets the outer 3 to 4 Å of each crystal mix, which for a reactive metal can take up most or all of the contact, as that may be only 11 Å thick", "the search is short and can miss the lowest arrangement, and the barriers have no image lowering or band bending", "the k-mesh is shifted to leave out the zone's centre, so states at a band's very edge aren't sampled; a negative barrier means that the Fermi level lies in the band, and its size is rough", "VASP supplied the band edges' small steps from the k-mesh to the true extrema, and the spin–orbit shift", "the two mixed elements' chemical potentials differ as the energies of formation of InP and AlP do, or as nearly as the contact allows", "InAlP₂ is an ordered crystal, which stands for the alloy with equal parts"], "caution": "Some of these results are doubtful; see the notes after them.", "electron_barrier_eV": 1.1, "hole_barrier_eV": 1.13, "hse06_band_gap_eV": 2.23, "interface_energy_J_per_m2": 0.09, "interface_energy_with_no_reservoir_J_per_m2": 0.34, "values_are": "means over the cells", "cells_without_a_result": 0, "barrier_standard_error_eV": 0.14, "barrier_standard_error_is": "from the 0.14 eV by which such a contact's cells usually scatter", "chemical_potentials_against_the_elements_eV": {"In": -0.36, "Al": -1.1, "P": -0.36, "Mo": -0.11, "Ni": -0.04}, "cells": [{"contact_face": "(010)", "contact_strains_percent": [6.8, 1.4], "area_angstrom2": 80.5, "formula": "Al20In20Mo20Ni70P46", "electron_barrier_eV": 1.1, "hole_barrier_eV": 1.13, "interface_energy_J_per_m2": 0.09, "k_mesh": [4, 4, 1], "largest_force_eV_per_angstrom": 0.086, "relaxation_settled": true, "thickest_mixed_layer_angstrom": 2.8, "contact_atoms": 90, "contact_atoms_over_3.6_angstrom_from_the_semiconductors": 42, "structure_from_the_learned_potential": {"lattice_angstrom": [[4.012, 8.024, 0.0], [-8.024, 4.012, 0.0], [2.155, 3.557, 36.582]], "species": ["Ni", "Ni", "Ni", "Ni", "Ni", "Ni", "Ni", "Ni", "Mo", "P", "Mo", "Mo", "Ni", "Mo", "Ni", "Ni", "P", "P", "Ni", "Ni", "Ni", "Ni", "Ni", "Ni", "Ni", "P", "P", "P", "Ni", "Ni", "In", "In", "In", "In", "In", "P", "P", "P", "P", "P", "Al", "Al", "Al", "Al", "Al", "P", "P", "P", "P", "P", "In", "In", "In", "In", "In", "P", "P", "P", "P", "P", "Al", "Al", "Al", "Al", "Al", "P", "P", "P", "P", "P", "In", "In", "In", "In", "In", "P", "P", "P", "P", "P", "Al", "Al", "Al", "Al", "Al", "P", "P", "P", "P", "P", "In", "In", "In", "In", "In", "P", "P", "P", "P", "P", "Al", "Ni", "Al", "Al", "Al", "Ni", "Al", "Ni", "P", "P", "Ni", "P", "Ni", "Ni", "Ni", "Ni", "Ni", "Ni", "P", "P", "Ni", "Ni", "Mo", "Ni", "Mo", "Ni", "Mo", "Mo", "Ni", "Ni", "Ni", "Ni", "Ni", "Ni", "Ni", "Ni", "Mo", "Mo", "Mo", "Mo", "Ni", "Ni", "Ni", "Ni", "Ni", "Ni", "Ni", "Ni", "Ni", "Ni", "Ni", "Ni", "Ni", "Ni", "Ni", "Ni", "Mo", "Mo", "Mo", "Mo", "Ni", "Ni", "Ni", "Ni", "Ni", "Ni", "Ni", "Ni", "Mo", "Mo", "Mo", "Mo", "Ni", "Ni", "Ni", "Ni"], "cartesian_positions_angstrom": [[-6.107, 7.699, -14.758], [-4.202, 11.506, -14.662], [-0.284, 9.34, -14.671], [1.633, 6.188, -14.653], [-0.4, 2.113, -14.591], [-2.124, 5.406, -14.579], [-4.438, 3.825, -14.353], [-2.455, 7.97, -14.482], [0.012, 4.615, -13.456], [-6.557, 6.041, -13.399], [1.794, 8.667, -13.431], [-2.367, 10.214, -13.445], [-0.372, 7.056, -13.358], [-4.213, 6.354, -13.354], [-2.16, 3.188, -13.215], [-4.563, 9.052, -13.327], [-4.224, 11.634, -12.384], [-3.776, 4.247, -12.183], [1.734, 6.372, -12.23], [-0.186, 10.097, -12.302], [-1.958, 5.519, -12.121], [-0.242, 1.941, -12.045], [-5.976, 4.335, -11.98], [-1.809, 8.195, -11.725], [-6.243, 7.748, -11.698], [-3.974, 7.84, -11.532], [0.432, 8.02, -11.446], [-0.462, 4.028, -11.192], [-3.968, 9.916, -10.988], [-4.139, 5.849, -10.683], [-1.659, 10.352, -10.085], [-1.981, 1.847, -10.041], [-1.8, 6.371, -9.711], [1.77, 5.694, -9.789], [-6.473, 5.769, -9.836], [-3.947, 10.04, -8.54], [-4.073, 6.022, -8.39], [-3.917, 2.087, -8.31], [-0.186, 1.955, -8.11], [0.02, 6.038, -8.058], [-3.996, 8.06, -7.15], [-4.015, 11.933, -7.018], [-3.998, 4.077, -7.024], [0.028, 8.125, -6.936], [-0.02, 3.976, -6.872], [-6.011, 3.996, -5.719], [2.064, 4.017, -5.72], [2.033, 8.014, -5.67], [-2.042, 4.019, -5.655], [-2.032, 8.04, -5.732], [-2.006, 10.03, -4.14], [-6.018, 6.018, -4.14], [2.006, 6.018, -4.14], [-2.006, 2.006, -4.14], [-2.006, 6.018, -4.14], [0.0, 10.03, -2.588], [-4.012, 6.018, -2.588], [-4.012, 10.03, -2.588], [0.0, 2.006, -2.588], [0.0, 6.018, -2.588], [-4.012, 4.012, -1.294], [-4.012, 8.024, -1.294], [0.0, 0.0, -1.294], [0.0, 4.012, -1.294], [0.0, 8.024, -1.294], [-6.018, 4.012, 0.0], [2.006, 4.012, 0.0], [2.006, 8.024, 0.0], [-2.006, 4.012, 0.0], [-2.006, 8.024, 0.0], [-2.006, 10.03, 1.552], [-6.018, 6.018, 1.552], [2.006, 6.018, 1.552], [-2.006, 2.006, 1.552], [-2.006, 6.018, 1.552], [0.0, 10.03, 3.104], [-4.012, 6.018, 3.104], [-4.012, 10.03, 3.104], [0.0, 2.006, 3.104], [0.0, 6.018, 3.104], [-4.012, 4.012, 4.398], [-4.012, 8.024, 4.398], [0.0, 0.0, 4.398], [0.0, 4.012, 4.398], [0.0, 8.024, 4.398], [-6.029, 4.002, 5.678], [2.002, 4.008, 5.712], [2.0, 8.032, 5.657], [-1.978, 4.038, 5.729], [-2.005, 7.992, 5.705], [-1.975, 1.989, 7.231], [-5.967, 5.993, 7.244], [-2.15, 10.018, 7.226], [1.948, 6.052, 7.232], [-1.879, 6.037, 7.326], [-0.086, 9.927, 8.603], [0.06, 1.99, 8.776], [-3.928, 5.89, 8.848], [-4.137, 9.991, 8.846], [0.446, 6.087, 9.401], [-3.794, 3.818, 9.957], [-1.747, 5.952, 10.0], [-0.664, 8.183, 10.15], [-0.309, -0.001, 10.071], [0.245, 3.797, 10.37], [2.425, 5.255, 10.428], [-4.042, 7.484, 10.629], [1.482, 7.42, 11.08], [-2.02, 10.012, 11.353], [-2.163, 1.54, 11.42], [-1.912, 3.692, 11.384], [-5.65, 5.283, 11.585], [-2.194, 7.772, 12.073], [-6.052, 7.378, 12.08], [-4.141, 10.88, 12.216], [-4.458, 3.532, 12.218], [-0.066, 1.742, 12.17], [-0.054, 9.054, 12.357], [-1.82, 5.618, 12.356], [1.849, 5.659, 12.506], [-0.061, 6.712, 13.307], [-4.281, 8.608, 13.356], [-4.039, 5.979, 13.36], [-6.44, 4.469, 13.454], [-0.052, 4.048, 13.427], [-2.304, 2.618, 13.49], [2.123, 8.156, 13.524], [-2.074, 9.971, 13.673], [-2.23, 7.593, 14.62], [-6.028, 7.014, 14.593], [-4.293, 3.602, 14.683], [-2.034, 4.976, 14.652], [1.802, 5.63, 14.696], [-0.229, 1.672, 14.677], [-4.018, 11.022, 14.74], [0.015, 8.961, 14.761], [-6.242, 4.632, 15.892], [-2.26, 2.592, 15.909], [-4.229, 8.585, 15.877], [-0.227, 6.605, 15.878], [2.015, 7.973, 15.928], [-1.968, 9.99, 16.023], [0.004, 3.991, 15.846], [-4.022, 5.988, 15.826], [-4.006, 10.999, 17.115], [0.008, 8.982, 17.154], [-6.017, 7.008, 17.05], [-2.013, 4.996, 17.074], [-0.251, 1.615, 17.113], [-4.259, 3.618, 17.141], [1.766, 5.611, 17.132], [-2.252, 7.599, 17.123], [-6.273, 4.621, 18.327], [-2.265, 2.62, 18.34], [-4.257, 8.63, 18.352], [-0.256, 6.616, 18.346], [1.996, 8.006, 18.334], [-2.023, 9.992, 18.385], [-0.019, 4.011, 18.299], [-4.039, 6.01, 18.295], [-0.238, 1.616, 19.524], [-4.242, 3.637, 19.58], [1.761, 5.609, 19.57], [-2.245, 7.614, 19.624], [-4.013, 11.015, 19.509], [-0.014, 8.975, 19.585], [-6.018, 7.04, 19.512], [-2.031, 5.002, 19.516], [-6.192, 4.686, 20.756], [-2.273, 2.555, 20.764], [-4.179, 8.675, 20.859], [-0.285, 6.574, 20.817], [1.966, 7.945, 20.723], [-1.936, 10.077, 20.771], [-0.025, 3.997, 20.739], [-3.996, 6.116, 20.777]]}, "structure_relaxed_in_r2scan": {"lattice_angstrom": [[4.012, 8.024, 0.0], [-8.024, 4.012, 0.0], [2.123, 3.533, 36.581]], "species": ["Ni", "Ni", "Ni", "Ni", "Ni", "Ni", "Ni", "Ni", "Mo", "P", "Mo", "Mo", "Ni", "Mo", "Ni", "Ni", "P", "P", "Ni", "Ni", "Ni", "Ni", "Ni", "Ni", "Ni", "P", "P", "P", "Ni", "Ni", "In", "In", "In", "In", "In", "P", "P", "P", "P", "P", "Al", "Al", "Al", "Al", "Al", "P", "P", "P", "P", "P", "In", "In", "In", "In", "In", "P", "P", "P", "P", "P", "Al", "Al", "Al", "Al", "Al", "P", "P", "P", "P", "P", "In", "In", "In", "In", "In", "P", "P", "P", "P", "P", "Al", "Al", "Al", "Al", "Al", "P", "P", "P", "P", "P", "In", "In", "In", "In", "In", "P", "P", "P", "P", "P", "Al", "Ni", "Al", "Al", "Al", "Ni", "Al", "Ni", "P", "P", "Ni", "P", "Ni", "Ni", "Ni", "Ni", "Ni", "Ni", "P", "P", "Ni", "Ni", "Mo", "Ni", "Mo", "Ni", "Mo", "Mo", "Ni", "Ni", "Ni", "Ni", "Ni", "Ni", "Ni", "Ni", "Mo", "Mo", "Mo", "Mo", "Ni", "Ni", "Ni", "Ni", "Ni", "Ni", "Ni", "Ni", "Ni", "Ni", "Ni", "Ni", "Ni", "Ni", "Ni", "Ni", "Mo", "Mo", "Mo", "Mo", "Ni", "Ni", "Ni", "Ni", "Ni", "Ni", "Ni", "Ni", "Mo", "Mo", "Mo", "Mo", "Ni", "Ni", "Ni", "Ni"], "cartesian_positions_angstrom": [[-6.077, 7.7, -14.756], [-4.164, 11.521, -14.657], [-0.222, 9.385, -14.672], [1.662, 6.182, -14.651], [-0.42, 2.124, -14.626], [-2.104, 5.448, -14.597], [-4.409, 3.871, -14.406], [-2.423, 7.992, -14.467], [-0.01, 4.58, -13.458], [-6.598, 6.048, -13.427], [1.82, 8.594, -13.427], [-2.332, 10.21, -13.393], [-0.347, 7.053, -13.354], [-4.234, 6.33, -13.335], [-2.233, 3.154, -13.286], [-4.516, 9.042, -13.33], [-4.184, 11.62, -12.382], [-3.852, 4.183, -12.167], [1.766, 6.324, -12.23], [-0.104, 9.962, -12.265], [-2.009, 5.463, -12.148], [-0.274, 1.989, -12.065], [-6.046, 4.415, -11.952], [-1.811, 8.141, -11.729], [-6.237, 7.747, -11.704], [-3.984, 7.816, -11.51], [0.434, 7.926, -11.398], [-0.472, 4.042, -11.181], [-3.956, 9.902, -10.982], [-4.147, 5.82, -10.663], [-1.661, 10.358, -10.12], [-2.005, 1.893, -10.073], [-1.8, 6.322, -9.734], [1.794, 5.696, -9.769], [-6.46, 5.789, -9.8], [-3.938, 10.057, -8.527], [-4.059, 6.026, -8.373], [-3.926, 2.097, -8.336], [-0.207, 1.96, -8.126], [0.018, 6.034, -8.063], [-3.99, 8.065, -7.144], [-4.021, 11.943, -7.014], [-4.003, 4.073, -7.019], [0.022, 8.13, -6.946], [-0.025, 3.973, -6.869], [-6.016, 3.999, -5.714], [2.061, 4.018, -5.719], [2.022, 8.02, -5.673], [-2.046, 4.019, -5.653], [-2.029, 8.043, -5.728], [-2.006, 10.03, -4.14], [-6.018, 6.018, -4.14], [2.006, 6.018, -4.14], [-2.006, 2.006, -4.14], [-2.006, 6.018, -4.14], [0.0, 10.03, -2.588], [-4.012, 6.018, -2.588], [-4.012, 10.03, -2.588], [0.0, 2.006, -2.588], [0.0, 6.018, -2.588], [-4.012, 4.012, -1.294], [-4.012, 8.024, -1.294], [0.0, 0.0, -1.294], [0.0, 4.012, -1.294], [0.0, 8.024, -1.294], [-6.018, 4.012, 0.0], [2.006, 4.012, 0.0], [2.006, 8.024, 0.0], [-2.006, 4.012, 0.0], [-2.006, 8.024, 0.0], [-2.006, 10.03, 1.552], [-6.018, 6.018, 1.552], [2.006, 6.018, 1.552], [-2.006, 2.006, 1.552], [-2.006, 6.018, 1.552], [0.0, 10.03, 3.104], [-4.012, 6.018, 3.104], [-4.012, 10.03, 3.104], [0.0, 2.006, 3.104], [0.0, 6.018, 3.104], [-4.012, 4.012, 4.398], [-4.012, 8.024, 4.398], [0.0, 0.0, 4.398], [0.0, 4.012, 4.398], [0.0, 8.024, 4.398], [-6.028, 3.998, 5.677], [2.003, 4.01, 5.706], [2.001, 8.021, 5.658], [-1.981, 4.033, 5.733], [-2.004, 7.983, 5.706], [-1.983, 1.975, 7.229], [-5.966, 5.993, 7.232], [-2.161, 10.011, 7.216], [1.952, 6.04, 7.24], [-1.915, 6.027, 7.335], [-0.1, 9.932, 8.61], [0.059, 1.964, 8.765], [-3.95, 5.888, 8.891], [-4.142, 9.965, 8.866], [0.434, 6.089, 9.38], [-3.808, 3.808, 9.973], [-1.752, 5.963, 9.978], [-0.655, 8.176, 10.152], [-0.263, -0.016, 10.088], [0.218, 3.784, 10.342], [2.324, 5.229, 10.436], [-4.032, 7.583, 10.561], [1.503, 7.446, 11.086], [-2.01, 10.009, 11.35], [-2.18, 1.556, 11.384], [-1.92, 3.699, 11.41], [-5.708, 5.269, 11.537], [-2.229, 7.779, 12.085], [-6.059, 7.351, 12.095], [-4.138, 10.904, 12.27], [-4.479, 3.547, 12.262], [-0.123, 1.769, 12.205], [-0.052, 9.057, 12.355], [-1.803, 5.639, 12.359], [1.886, 5.698, 12.503], [-0.054, 6.693, 13.324], [-4.298, 8.593, 13.371], [-4.06, 5.934, 13.358], [-6.44, 4.517, 13.452], [-0.048, 4.05, 13.429], [-2.279, 2.611, 13.508], [2.113, 8.176, 13.526], [-2.078, 9.981, 13.659], [-2.233, 7.608, 14.615], [-6.02, 7.012, 14.62], [-4.288, 3.605, 14.683], [-2.025, 4.983, 14.656], [1.804, 5.637, 14.682], [-0.229, 1.669, 14.693], [-3.999, 11.055, 14.752], [0.007, 8.956, 14.76], [-6.232, 4.626, 15.896], [-2.243, 2.597, 15.917], [-4.224, 8.588, 15.876], [-0.216, 6.619, 15.875], [2.013, 7.949, 15.935], [-1.95, 10.006, 16.024], [0.024, 3.994, 15.863], [-4.012, 5.984, 15.835], [-3.994, 10.995, 17.121], [0.028, 8.988, 17.144], [-6.003, 7.0, 17.065], [-1.999, 4.994, 17.07], [-0.258, 1.627, 17.128], [-4.261, 3.629, 17.156], [1.761, 5.607, 17.126], [-2.262, 7.614, 17.118], [-6.276, 4.638, 18.327], [-2.28, 2.627, 18.344], [-4.264, 8.617, 18.351], [-0.272, 6.638, 18.333], [1.991, 8.006, 18.329], [-2.024, 10.003, 18.374], [-0.021, 4.02, 18.304], [-4.027, 6.029, 18.311], [-0.241, 1.647, 19.517], [-4.252, 3.626, 19.581], [1.754, 5.627, 19.546], [-2.255, 7.62, 19.594], [-3.988, 11.027, 19.514], [0.001, 8.993, 19.582], [-6.008, 7.026, 19.527], [-2.009, 5.003, 19.518], [-6.184, 4.667, 20.755], [-2.234, 2.589, 20.767], [-4.193, 8.68, 20.869], [-0.267, 6.619, 20.795], [2.005, 8.003, 20.708], [-1.944, 10.071, 20.773], [0.002, 4.015, 20.734], [-3.995, 6.109, 20.788]]}}], "notes_on_the_results": {"notes": ["in cell 1 the two interfaces together are rich in the semiconductor's anions, as the search could choose among a face's endings and add atoms; a real contact with fewer to draw on could have another barrier", "in its cell the two crystals have mixed, so the interface isn't abrupt: the barrier there is that of the mixed layer found, and not of the contact's own crystal and face, and the interface energy includes the heat of that reaction, as far as this thin cell and short search let it go", "the search could add or remove atoms at the chemical potentials given, as if from a reservoir, and the interface energy includes what that gained; had the two crystals been their only source, with pure elements left over or the alloy's proportions shifted, the same cells would give 0.34 J/m², or less if those elements reacted in turn", "along (001) this ordered alloy is a stack of pure planes, and the search tried only three of each face's four endings, so which parent compound's layer meets the contact, and a surplus of up to a plane, may come from that limit or from only a slight preference"]}, "run_times": ["structure search with the learned potential PET-MAD (176 atoms): 1,135 s on 16 vCPUs (AMD EPYC).", "r²SCAN relaxation in our DFT code (176 atoms): 353 s on 16 vCPUs (Intel Xeon).", "r²SCAN single point in our DFT code (176 atoms): 759 s on 60 vCPUs (Intel Xeon)."]}